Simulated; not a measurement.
{"formula": "V2GeC", "space_group": "P6_3/mmc", "property": "the elastic constants, and the bulk, shear and Young's moduli", "method": {"name": "small strains, starting from the crystal as relaxed in PBE", "program": "our DFT code", "run_in": "PBE", "as_run": ["Our DFT code strained the relaxed crystal, in PBE."], "in_general": "The cell is strained slightly along each independent direction, its atoms are relaxed, and the elastic constants are read from the stresses, in the ground state's own method and magnetic order. The moduli are Hill's means for a dense polycrystal at 0 K. They say how a perfect crystal gives at first, and nothing of when it yields or breaks. Our DFT code, VASP or ABINIT gives the forces and stresses, and our own scripts fit the constants to them. Outside our DFT code they also relax the atoms, and they correct VASP's stress for its cutoff."}, "notes": ["Our DFT code strained the relaxed crystal, in PBE."], "structure": {"cell": {"a": 3.003, "c": 12.213}, "sites": [["V", "4f", "1/3", "2/3", 0.5876], ["Ge", "2c", "1/3", "2/3", 0.25], ["C", "2a", 0, 0, 0]], "relaxed_in": "PBE", "starting_structure": "a calculated one from the Materials Project"}, "values": {"bulk_modulus_in_GPa": 182, "shear_modulus_in_GPa": 103, "Young's_modulus_in_GPa": 259}, "notes_on_the_results": {"notes": ["Elastic constants in GPa (atoms relaxed under strains of about 2%, x along a and y in the plane of a and b): C₁₁ = 295, C₁₂ = 119, C₁₃ = 132, C₃₃ = 282, C₄₄ = 140.", "A polycrystal, by Hill's mean: bulk modulus 182 GPa, shear modulus 103 GPa, Young's modulus 259 GPa, Poisson's ratio 0.26."]}, "run_times": {"this_calculation": ["Our DFT code, PBE relaxation in a fixed cell for the elastic constants, 4 runs (8 atoms, 2,904 k-points): from 10 s (4 steps) to 1.7 min (5 steps) on 16 vCPUs, summing to 2.8 min."]}}